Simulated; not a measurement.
{"subject": "A step of wet etching: the Ge–O bond of Ge(OH)₃–OSiH₃, attacked in water by H₃O⁺ (hydrolysis), with no further water molecules", "context": "The cluster is a free molecule that stands for one site of SiGe's oxide, with no lattice to hold it. The etchant is met in acid baths. Clusters and etchants are crossed systematically, so this needn't be a workable etch, and one step's rate isn't a film's etch rate.", "cluster_smiles": "[OH][Ge:1]([OH])([OH])[O:2][SiH3]", "etchant_smiles": "[OH3+:3]", "numbered_atoms": "1 is the centre, 2 leaves it, and 3 or an atom like it attacks. Protons on N, O, S and halogens are free to move, so the names are of the starting forms.", "total_charge": 1, "method": {"search": "A learned potential (OrbMol-v2), with a correction for the solvent that we fitted to DFT, searched at random for the complexes, intermediates and saddles, with protons passing directly or by way of the other molecules. It kept only paths on which the named etchant breaks the named bond, though a water may bind the centre too, and which leave the cluster's other bonds whole. So an attack by another of the molecules, on another bond or on a capping group may be faster. Most of that search ran on a quicker network that we taught to copy the potential, which then refined the lowest. All structures are closed shells, so no path by way of radicals, or of the solid's own electrons and holes, was searched.", "structures_and_vibrations": "B3LYP-D4 in PySCF, in a C-PCM continuum of water with SMD's radii (but at least 2 Å for metals), then converged the lowest candidates, followed each saddle downhill to both its ends by relaxations in short steps, and gave the vibrations, by differences of its forces. Its basis is def2-SVP on H to F, and def2-TZVP on heavier atoms without the main groups' f functions, with diffuse functions on N, chalcogens and halogens. Every structure, vibration and energy here is from DFT or beyond. ", "energies": "Final energies are single points by PySCF, in the def2-TZVPD basis with density fitting, in SMD's continuum of water at 25 °C, with SMD18's radii for Br and I and at least 2 Å for each metal. Elements past Kr have def2's scalar-relativistic core potentials, and there is no other relativity, no spin–orbit coupling and no counterpoise correction. The second continuum is C-PCM, with 1.2 times the van der Waals radii (1.32 Å for H, and at least 2.4 Å for metals) and no surface tensions. The values in a vacuum are on the same structures. There most ions with two or more negative charges don't bind their last electrons, which only the basis holds in. CCSD(T) is a composite estimate of its basis limit in a vacuum, with ωB97M-V's solvation energy added: Hartree–Fock in quadruple zeta, MP2's correlation extrapolated from triple and quadruple zeta (both by PySCF), and Psi4's DLPNO-CCSD(T) less its local MP2 in triple zeta, with its normal cut-offs, but for a tight one on pairs and looser ones on triples. The bases are jun-cc-pV(n+d)Z for H, B to F and Al to Cl, cc-pwCVnZ for the d block, and aug-cc-pwCVnZ less its highest diffuse shell for the heavier p block, with core potentials from Cu on. The d block's outer cores and the heavier p block's d shells are correlated, and other cores are frozen. On 14 small reactions of ours, the local approximation was 0.014 eV (0.6% of their mean size) from canonical CCSD(T) on average, and at most 0.04 eV (3%), and bound every complex a little too weakly.", "charges_and_bond_orders": "Charges, Wiberg's bond orders (both in intrinsic atomic orbitals) and frontier levels are ωB97M-V's in SMD. Atoms are numbered by their lines in that point's own structure, and angles are in degrees.", "free_energies": "A free energy adds to each method's energy the zero-point and thermal terms of a rigid rotor and harmonic oscillator, with Grimme's free-rotor entropy for soft modes, at 1 mol/L. Each state is the lowest arrangement that was found for it, with no symmetry number or entropy of conformers, so values are for one bond. Changes of conformer and of hydrogen bonds, the moves of protons away from an intermediate's centre or within the reactants' and products' complexes, and a metal's uptake of water are all taken to be fast.", "barriers_and_rates": "The barrier is the largest rise in free energy along the path, from the separate reactants, their complex, or any intermediate that is reached before that rise's top. B3LYP-D4, with estimated thermal terms, judges which minima off the path are so reached. But where such a minimum seemed deep enough to raise the barrier, and its way in lay within about 30 kJ/mol of that top, ωB97M-V at 25 °C settles it for all methods. Every method's barrier is along the path that is lowest by ωB97M-V, which needn't be its own lowest. Rates are Eyring's, with no tunnelling or recrossing. The continuum is that of pure water at 25 °C at every temperature, which is a rough stand-in for a hot or concentrated bath, and its own entropy is counted in the energy. Bringing molecules together costs a gas's entropy here, so a barrier from the separate reactants probably grows too fast with temperature, by roughly 15 kJ/mol in 100 K, and these rates give no reliable activation energy."}, "known_errors": "These calculations missed their check against measurements, in every method. On 31 measured rates of molecules in water, ωB97M-V's barriers are 13 kJ/mol (17%) off on average, which is over a hundredfold in rate. It orders 49 of 53 clearly different pairs of molecules' rates rightly, but its differences are about as far off as the measured ones are large. Against 19 etch rates of Si, Ge and their compounds, each taken as one site's barrier, it's 27 kJ/mol (30%) off, and orders only 16 of 21 clear pairs rightly, so it doesn't predict selectivities. Its 22 activation energies are 30 kJ/mol (51%) too low on average. No molecule tested an oxidation, fluoride's attack on Si, or any bond of Si or Ge but Si–O, and nothing tested HfO₂, ZrO₂, a low-k film or any III–V compound but AlN. The continuum alone hydrates a small ion too weakly, so with few waters the separate reactants lie too high, by tens of kJ/mol where there are none, and the levels above them are too low. The barrier can still be much higher, with so little water to carry a proton or hydrate the group that leaves. Water's own path also runs in such a bath, so a barrier above water's doesn't mean that this etchant slows the step. In our own tests, three new searches in place of the one, with an earlier and less thorough way of following them up, moved 102 barriers by 4 kJ/mol (6%) on average, 13 of them by over 10, and by at most 26. Converging and vibrating the structures again in a triple-zeta basis on every atom moved 21 smaller cases' barriers by 1.2 kJ/mol (1.4%) on average, and by at most 4. The forces leave out the grid's response. Adding it, on a finer grid, moved 34 structures' free energies by 0.3 kJ/mol on average (0.4% of a typical barrier), and by at most 3.", "separate_reactants": {"about": "The zero of every level is the cluster alone at 1 mol/L, and the etchant together with its waters at 1 mol/L, each in the continuum.", "cluster": {"centre": "Ge2", "centre's_charge": 1.8, "centre's_neighbours": [{"atoms": "Ge2–O5", "group": "O(Si), which leaves", "length_ang": 1.762, "bond_order": 0.74, "charge": -0.98, "hydrogen_bonds_accepted": 0}, {"atoms": "Ge2–O1", "group": "OH", "length_ang": 1.772, "bond_order": 0.78, "charge": -0.86, "hydrogen_bonds_accepted": 0, "angle_from_the_leaving_atom": 102}, {"atoms": "Ge2–O3", "group": "OH", "length_ang": 1.771, "bond_order": 0.78, "charge": -0.87, "hydrogen_bonds_accepted": 0, "angle_from_the_leaving_atom": 113}, {"atoms": "Ge2–O4", "group": "OH", "length_ang": 1.771, "bond_order": 0.78, "charge": -0.87, "hydrogen_bonds_accepted": 0, "angle_from_the_leaving_atom": 112}], "highest_filled_eV": -11.138, "lowest_empty_eV": 0.47, "imaginary_modes_counted_as_real_per_cm": ["2i"]}, "etchant_with_its_waters": {"molecules": "H₃O⁺", "highest_filled_eV": -15.674}}, "mechanism": "associative: the centre takes a new group, and the bond breaks afterwards", "lowest_path_found": [{"point": "the reactants' complex", "molecules": "GeSiH₆O₄ + H₃O⁺", "free_energy_at_25_C_kJ_per_mol": {"ωB97M-V": -1.0, "PBE0-D3(BJ)": -9.3, "r²SCAN-D4": -5.8, "LC-ωPBE-D3(BJ)": -5.0, "CCSD(T)": 1.9, "ωB97M-V in C-PCM": -6.3}, "energy_without_thermal_terms_by_ωB97M-V_kJ_per_mol": -40.3, "centre": "Ge2", "centre's_charge": 1.83, "centre's_neighbours": [{"atoms": "Ge2–O5", "group": "O(Si), which leaves", "length_ang": 1.751, "bond_order": 0.76, "charge": -0.97, "hydrogen_bonds_accepted": 0}, {"atoms": "Ge2–O1", "group": "OH", "length_ang": 1.803, "bond_order": 0.67, "charge": -0.78, "hydrogen_bonds_accepted": 1, "angle_from_the_leaving_atom": 103}, {"atoms": "Ge2–O3", "group": "OH", "length_ang": 1.761, "bond_order": 0.81, "charge": -0.85, "hydrogen_bonds_accepted": 0, "angle_from_the_leaving_atom": 115}, {"atoms": "Ge2–O4", "group": "OH", "length_ang": 1.758, "bond_order": 0.82, "charge": -0.85, "hydrogen_bonds_accepted": 0, "angle_from_the_leaving_atom": 111}]}, {"point": "saddle 1", "what": "Between the two ends of its descents, Ge2–O7 forms and H16 moves from O7 to O5.", "unstable_mode_per_cm": "69i", "that_mode_mostly_changes": ["Ge2–O7", "O7–H16"], "free_energy_at_25_C_kJ_per_mol": {"ωB97M-V": 51.0, "PBE0-D3(BJ)": 53.4, "r²SCAN-D4": 52.8, "LC-ωPBE-D3(BJ)": 55.6, "CCSD(T)": 59.6, "ωB97M-V in C-PCM": 35.2}, "energy_without_thermal_terms_by_ωB97M-V_kJ_per_mol": 2.1, "centre": "Ge2", "centre's_charge": 1.79, "centre's_neighbours": [{"atoms": "Ge2–O5", "group": "OH(Si), which leaves", "length_ang": 1.913, "bond_order": 0.47, "charge": -0.78, "hydrogen_bonds_accepted": 0}, {"atoms": "Ge2–O1", "group": "OH", "length_ang": 1.783, "bond_order": 0.74, "charge": -0.86, "hydrogen_bonds_accepted": 0, "angle_from_the_leaving_atom": 89}, {"atoms": "Ge2–O3", "group": "OH", "length_ang": 1.757, "bond_order": 0.83, "charge": -0.83, "hydrogen_bonds_accepted": 0, "angle_from_the_leaving_atom": 111}, {"atoms": "Ge2–O4", "group": "OH", "length_ang": 1.76, "bond_order": 0.83, "charge": -0.83, "hydrogen_bonds_accepted": 0, "angle_from_the_leaving_atom": 116}, {"atoms": "Ge2–O7", "group": "OH₂", "length_ang": 2.32, "bond_order": 0.23, "charge": -0.7, "hydrogen_bonds_accepted": 0, "angle_from_the_leaving_atom": 73}], "other_changing_bonds": [{"atoms": "O7–H16", "length_ang": 2.063, "bond_order": 0}]}, {"point": "intermediate 1", "what": "an adduct", "molecules": "GeSiH₉O₅⁺", "free_energy_at_25_C_kJ_per_mol": {"ωB97M-V": 11.7, "PBE0-D3(BJ)": 14.5, "r²SCAN-D4": 12.6, "LC-ωPBE-D3(BJ)": 15.0, "CCSD(T)": 21.2, "ωB97M-V in C-PCM": -2.4}, "energy_without_thermal_terms_by_ωB97M-V_kJ_per_mol": -32.8, "centre": "Ge2", "centre's_charge": 1.78, "centre's_neighbours": [{"atoms": "Ge2–O5", "group": "OH(Si), which leaves", "length_ang": 2.04, "bond_order": 0.37, "charge": -0.8, "hydrogen_bonds_accepted": 0}, {"atoms": "Ge2–O1", "group": "OH", "length_ang": 1.769, "bond_order": 0.79, "charge": -0.85, "hydrogen_bonds_accepted": 0, "angle_from_the_leaving_atom": 93}, {"atoms": "Ge2–O3", "group": "OH", "length_ang": 1.768, "bond_order": 0.79, "charge": -0.85, "hydrogen_bonds_accepted": 0, "angle_from_the_leaving_atom": 93}, {"atoms": "Ge2–O4", "group": "OH", "length_ang": 1.772, "bond_order": 0.77, "charge": -0.85, "hydrogen_bonds_accepted": 0, "angle_from_the_leaving_atom": 84}, {"atoms": "Ge2–O7", "group": "OH₂", "length_ang": 2.015, "bond_order": 0.4, "charge": -0.65, "hydrogen_bonds_accepted": 0, "angle_from_the_leaving_atom": 180}], "imaginary_modes_counted_as_real_per_cm": ["31i"]}, {"point": "saddle 2", "what": "Between the two ends of its descents, Ge2–O5 breaks.", "unstable_mode_per_cm": "25i", "that_mode_mostly_changes": ["Ge2–O5"], "free_energy_at_25_C_kJ_per_mol": {"ωB97M-V": 45.9, "PBE0-D3(BJ)": 42.5, "r²SCAN-D4": 44.6, "LC-ωPBE-D3(BJ)": 46.9, "CCSD(T)": 48.3, "ωB97M-V in C-PCM": 40.4}, "energy_without_thermal_terms_by_ωB97M-V_kJ_per_mol": 1.3, "centre": "Ge2", "centre's_charge": 1.84, "centre's_neighbours": [{"atoms": "Ge2–O5", "group": "OH(Si), which leaves", "length_ang": 3.248, "bond_order": 0, "charge": -0.88, "hydrogen_bonds_accepted": 1}, {"atoms": "Ge2–O1", "group": "OH", "length_ang": 1.746, "bond_order": 0.85, "charge": -0.83, "hydrogen_bonds_accepted": 0, "angle_from_the_leaving_atom": 95}, {"atoms": "Ge2–O3", "group": "OH", "length_ang": 1.749, "bond_order": 0.84, "charge": -0.83, "hydrogen_bonds_accepted": 0, "angle_from_the_leaving_atom": 85}, {"atoms": "Ge2–O4", "group": "OH", "length_ang": 1.746, "bond_order": 0.86, "charge": -0.85, "hydrogen_bonds_accepted": 0, "angle_from_the_leaving_atom": 57}, {"atoms": "Ge2–O7", "group": "OH₂", "length_ang": 1.913, "bond_order": 0.49, "charge": -0.63, "hydrogen_bonds_accepted": 0, "angle_from_the_leaving_atom": 154}]}, {"point": "the products' complex", "molecules": "GeH₅O₄⁺ + SiH₄O", "free_energy_at_25_C_kJ_per_mol": {"ωB97M-V": 19.2, "PBE0-D3(BJ)": 11.6, "r²SCAN-D4": 15.0, "LC-ωPBE-D3(BJ)": 16.6, "CCSD(T)": 22.7, "ωB97M-V in C-PCM": 10.8}, "energy_without_thermal_terms_by_ωB97M-V_kJ_per_mol": -16.7, "centre": "Ge2", "centre's_charge": 1.85, "centre's_neighbours": [{"atoms": "Ge2–O5", "group": "OH(Si), which leaves", "length_ang": 3.763, "bond_order": 0, "charge": -0.83, "hydrogen_bonds_accepted": 1}, {"atoms": "Ge2–O1", "group": "OH", "length_ang": 1.756, "bond_order": 0.82, "charge": -0.84, "hydrogen_bonds_accepted": 0}, {"atoms": "Ge2–O3", "group": "OH", "length_ang": 1.752, "bond_order": 0.83, "charge": -0.84, "hydrogen_bonds_accepted": 0}, {"atoms": "Ge2–O4", "group": "OH", "length_ang": 1.751, "bond_order": 0.84, "charge": -0.84, "hydrogen_bonds_accepted": 0}, {"atoms": "Ge2–O7", "group": "OH₂", "length_ang": 1.862, "bond_order": 0.55, "charge": -0.67, "hydrogen_bonds_accepted": 0}]}], "barrier": {"at_25_C_kJ_per_mol": {"ωB97M-V": 52.1, "PBE0-D3(BJ)": 62.7, "r²SCAN-D4": 58.6, "LC-ωPBE-D3(BJ)": 60.7, "CCSD(T)": 59.6, "ωB97M-V in C-PCM": 46.7}, "range_over_the_methods_kJ_per_mol": 16.0, "that_range_as_percent_of_ωB97M-V's_barrier": 31, "by_ωB97M-V_it_runs": "from the reactants' complex to saddle 1", "its_parts_by_ωB97M-V_kJ_per_mol": {"energy_in_a_vacuum": 14.6, "the_continuum": 27.9, "zero_point_energy": 4.4, "thermal_enthalpy": -2.9, "minus_T_times_entropy": 8.1}, "the_same_rise_by_the_structures'_B3LYP-D4_kJ_per_mol": 63.0}, "rates": [{"celsius": 25, "barrier_by_ωB97M-V_kJ_per_mol": 52.1, "log10_of_the_rate_per_second_with_1_mol_per_L_of_etchant": {"ωB97M-V": 3.7, "PBE0-D3(BJ)": 1.8, "r²SCAN-D4": 2.5, "LC-ωPBE-D3(BJ)": 2.2, "CCSD(T)": 2.3, "ωB97M-V in C-PCM": 4.6}, "log10_of_the_dilute_rate_constant_from_the_separate_reactants_by_ωB97M-V_L_per_mol_s": 3.9}, {"celsius": 80, "barrier_by_ωB97M-V_kJ_per_mol": 58.9, "log10_of_the_rate_per_second_with_1_mol_per_L_of_etchant": {"ωB97M-V": 4.2, "PBE0-D3(BJ)": 3.5, "r²SCAN-D4": 3.9, "LC-ωPBE-D3(BJ)": 3.5, "CCSD(T)": 2.9, "ωB97M-V in C-PCM": 5.8}}, {"celsius": 160, "barrier_by_ωB97M-V_kJ_per_mol": 70.1, "log10_of_the_rate_per_second_with_1_mol_per_L_of_etchant": {"ωB97M-V": 4.5, "PBE0-D3(BJ)": 4.2, "r²SCAN-D4": 4.3, "LC-ωPBE-D3(BJ)": 3.9, "CCSD(T)": 3.5, "ωB97M-V in C-PCM": 5.8}}], "net_reaction": {"about": "That bond's reaction with the neutral reagent, between separate molecules in the continuum with no explicit water, each at 1 mol/L but for water, which is pure. Against eight measured equilibria, ωB97M-V's net reactions are 28 kJ/mol (109%) too favourable for the four in which HF replaces a borate's OH, and 6 (47%) off on average for the rest.", "smiles": "O + [OH][Ge]([OH])([OH])[O][SiH3] >> O[SiH3] + [OH][Ge]([OH])([OH])[OH]", "free_energy_at_25_C_kJ_per_mol": {"ωB97M-V": 0.3, "PBE0-D3(BJ)": 0.3, "r²SCAN-D4": -0.8, "LC-ωPBE-D3(BJ)": 1.9, "CCSD(T)": 1.5, "ωB97M-V in C-PCM": 1.9}, "energy_without_thermal_terms_by_ωB97M-V_kJ_per_mol": 11.6}, "starts_in_the_search": 11918, "doubts": ["Some of these results are doubtful; see the notes after them."], "series": ["Ge–OSiH₃, with OH or F on the centre, in which what changes is the number of F groups on the centre", "Ge(OH)₃–OSiH₃ with each etchant"], "structures_ang": {"the separate cluster": ["O 1.865 -1.162 -1.121", "Ge 0.266 -0.451 -0.840", "O -0.191 0.815 -1.991", "O -1.086 -1.580 -1.021", "O 0.420 0.152 0.808", "Si -0.483 0.978 1.921", "H 1.944 -1.561 -2.004", "H 0.478 1.516 -2.065", "H -0.996 -2.368 -0.460", "H -0.630 2.396 1.510", "H 0.240 0.899 3.210", "H -1.827 0.366 2.054"], "the reactants' complex": ["O 0.914 -0.816 -0.950", "Ge 0.358 0.895 -1.075", "O -0.519 1.162 -2.578", "O 1.683 2.046 -1.178", "O -0.576 1.125 0.388", "Si -1.897 0.535 1.196", "O 1.200 -2.122 1.120", "H 1.461 -1.136 -1.689", "H 1.802 -1.662 1.738", "H 2.246 2.053 -0.386", "H -1.605 -0.829 1.704", "H -3.071 0.485 0.292", "H -2.155 1.454 2.326", "H 1.084 -1.530 0.228", "H -1.258 0.542 -2.702", "H 0.334 -2.200 1.567"], "saddle 1": ["O 0.846 -0.894 1.693", "Ge 0.310 0.513 0.738", "O 1.867 1.269 0.435", "O -1.012 1.151 1.708", "O -0.183 -0.665 -0.687", "Si -0.041 -2.406 -0.729", "O -0.530 1.828 -0.979", "H 0.251 -1.104 2.431", "H 1.837 2.126 -0.020", "H -1.333 2.022 1.423", "H 1.387 -2.735 -0.605", "H -0.872 -2.935 0.362", "H -0.583 -2.720 -2.064", "H -0.007 2.571 -1.325", "H -1.443 2.153 -0.903", "H -0.494 -0.174 -1.478"], "intermediate 1": ["O 1.704 -0.516 -1.205", "Ge 0.694 0.455 -0.124", "O 0.236 2.093 -0.605", "O 0.158 -0.197 1.434", "O -1.043 -0.365 -0.812", "Si -2.191 -1.323 0.045", "O 2.414 1.253 0.559", "H 1.199 -1.213 -1.655", "H -0.707 2.159 -0.831", "H 0.794 -0.060 2.155", "H -3.188 -1.677 -0.986", "H -2.777 -0.494 1.112", "H -1.492 -2.511 0.563", "H -1.224 -0.197 -1.756", "H 2.337 1.966 1.220", "H 3.086 0.628 0.889"], "saddle 2": ["O 1.503 -1.294 1.349", "Ge 0.014 -1.225 0.440", "O -1.044 -0.194 1.375", "O 0.012 -1.091 -1.301", "O 0.805 1.496 -1.148", "Si -0.042 2.830 -0.601", "O -0.627 -3.023 0.559", "H 2.214 -1.775 0.890", "H -1.454 -3.259 0.090", "H 0.264 -0.158 -1.520", "H 0.295 4.022 -1.416", "H 0.273 3.098 0.822", "H -1.465 2.467 -0.764", "H 1.776 1.518 -1.132", "H -1.873 0.021 0.912", "H -0.649 -3.436 1.446"], "the products' complex": ["O -1.653 -0.219 -0.657", "Ge -0.377 -1.250 -1.281", "O 0.572 -0.689 -2.643", "O -0.736 -2.919 -1.671", "O 0.601 0.681 1.798", "Si 0.300 2.298 1.410", "O 0.675 -1.260 0.256", "H -2.360 -0.056 -1.306", "H 0.801 0.255 -2.588", "H -1.290 -3.356 -1.001", "H 0.559 2.372 -0.041", "H -1.105 2.634 1.731", "H 1.227 3.154 2.181", "H 1.585 -1.603 0.170", "H 0.657 -0.427 0.918", "H 0.544 0.387 2.723"]}, "notes_on_the_results": {"doubts": ["For saddle 2: the surface is so flat that the vibrations don't confirm it as a saddle."]}, "run_times": ["search by a learned potential (OrbMol-v2) plus a model of solvation, 2 runs (12 to 16 atoms): 72 to 1,229 s each on 16 vCPUs (AMD EPYC).", "convergence of saddles, with the descents to their ends, by B3LYP-D4 in C-PCM water, in PySCF, 3 runs (16 atoms): 370 to 550 s each on 4 vCPUs (AMD EPYC, Intel Xeon).", "relaxation of the lowest candidates by B3LYP-D4 in C-PCM water, in PySCF, 9 runs (3 to 16 atoms): 15 to 496 s each on 4 vCPUs (AMD EPYC, Intel Xeon).", "vibrations by B3LYP-D4 in C-PCM water, in PySCF, 5 runs (16 atoms): 157 to 253 s each on 16 vCPUs (AMD EPYC, Intel Xeon).", "def2-TZVPD single points in PySCF, in four functionals in SMD water, and in ωB97M-V also in C-PCM and a vacuum, 11 runs (3 to 16 atoms): 18 to 362 s each on 4 vCPUs (AMD EPYC, Intel Xeon).", "vibrations by B3LYP-D4 in C-PCM water, in PySCF, 5 runs (3 to 12 atoms): 7 to 275 s each on 4 vCPUs (AMD EPYC, Intel Xeon).", "search by a learned potential (OrbMol-v2) plus a model of solvation, 4 runs (3 to 9 atoms): 10 to 198 s each on 4 vCPUs (AMD EPYC, Intel Xeon)."]}